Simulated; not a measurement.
{"formula": "Mo0.5V0.5B", "space_group": "Cmcm", "property": "random alloy", "of": {"alloy": "Mo1-xVxB", "x": 0.5}, "method": {"name": "r²SCAN on a special quasirandom cell of 60 atoms, at 0 K and without the entropy of mixing", "program": "The DFT code, and icet 4.0 for the arrangement", "known_error": "We have no test on such alloys, and in our tests on eight alloys of two metals, the mixing energy missed the measured or fitted one by 17 meV per atom on average, and by 48 in Cu–Au."}, "notes": ["Neither end member was found to have moments, and the cell was calculated without spin.", "The formation energy is relative to bcc V, bcc Mo and α-rhombohedral B."], "values": {"mixing_energy_meV_per_atom": -7.5, "interaction_parameter_eV_per_shared_site": -0.06, "formation_energy_eV_per_atom": -0.723, "density_g_per_cm3": 7.24, "volume_Å3_per_atom": 9.66, "volume_above_vegards_law_percent": 0.5}, "structure": {"cell": {"a": 3.103, "b": 8.238, "c": 3.024}, "sites": [[{"Mo": 0.5, "V": 0.5}, "4c", 0, 0.1458, 0.25], ["B", "4c", 0, 0.4385, 0.25]], "relaxed_in": "r²SCAN", "starting_structure": "one between the relaxed MoB and VB, both begun in the structure of MoB, which is a calculated one from the Materials Project"}, "ground_state": {"method": "r²SCAN", "program": "dft", "energy_above_hull_meV_per_atom": 14}, "notes_on_the_results": {"notes": ["Among measured and predicted phases the hull is of VMoB2 (Amm2), and lies 21 meV per atom below the end members in this structure, from which the mixing energy is taken.", "The mixing energy takes the end members on the cell's own k-points, and would be −7.7 meV per atom with them on their usual meshes. In our tests on small cells of metals, the k-points left errors of up to 4 meV per atom in the mixing energy.", "The structure is the supercell's average, in MoB's symmetry, and the atoms lie up to 0.07 Å from its sites. A learned potential took the relaxation's first steps, and DFT finished it.", "The crystal lies 14 meV per atom above another structure of this formula, one built by analogy with a form of TaMoB₂, in space group Amm2. That structure has a formation energy of −0.737 eV per atom and 9.7 Å³ per atom, and is listed with 4 atoms in its primitive cell. On its own mesh of k-points, that structure's gap is zero in r²SCAN."]}, "run_times": {"this_property": ["r²SCAN single point, 4 runs (4 atoms): from 5 s (200 k-points, spin-polarised) to 6 s (768 k-points, light settings) on 4 vCPUs (AMD EPYC), summing to 22 s.", "r²SCAN relaxation (4 atoms, 864 k-points, 7 steps): 8 s on 4 vCPUs (AMD EPYC).", "r²SCAN relaxation (4 atoms, 5,400 k-points, 7 steps): 11 s on 16 vCPUs (AMD EPYC).", "r²SCAN single point with band energies (4 atoms, 1,080 k-points, bands at 807 k-points): 6 s on 4 vCPUs (AMD EPYC).", "The learned potential PET-OMat, first guess at the structure, which DFT may not use (4 atoms): 8 s on 4 vCPUs (AMD EPYC).", "r²SCAN single point, 10 runs: from 5 s (4 atoms, 864 k-points, light settings) to 11 s (8 atoms, 480 k-points, spin-polarised, light settings) on 4 vCPUs (Intel Xeon), summing to 76 s.", "r²SCAN single point, 4 runs: from 7 s (8 atoms, 486 k-points, spin-polarised, light settings) to 2.6 min (60 atoms, 180 k-points) on 16 vCPUs (Intel Xeon), summing to 3.2 min.", "r²SCAN relaxation (4 atoms, 1,056 k-points, 6 steps): 9 s on 4 vCPUs (Intel Xeon).", "r²SCAN relaxation, 2 runs: 21 s (4 atoms, 5,760 k-points, 6 steps) and 2.3 min (60 atoms, 80 k-points, 5 steps) on 16 vCPUs (Intel Xeon).", "r²SCAN single point with band energies (4 atoms, 1,200 k-points, bands at 876 k-points): 12 s on 4 vCPUs (Intel Xeon).", "The learned potential PET-MAD, relaxations of the shaken end members, with the choice of their supercell (60 atoms): 34 s on 4 vCPUs (AMD EPYC).", "icet and the learned potential PET-MAD, search for a special quasirandom structure, and its relaxation to start DFT from (60 atoms): 19 s on 4 vCPUs (AMD EPYC).", "Together these used 1.8 vCPU-hours.", "Its runs, timed or not, include those on its pure end members."]}}